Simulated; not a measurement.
{"formula": "Ag2MoI4O14", "space_group": "C2/c", "property": "the gap in a hybrid made for molecules, with unscreened exchange at long range", "method": {"name": "a long-range corrected hybrid, starting from the crystal as relaxed in r²SCAN", "program": "dft", "settings": {"hybrid": "LC-wPBE"}, "run_in": "LC-ωPBE", "as_run": ["The DFT code calculated the crystal as relaxed in r²SCAN, with no atom moved, in LC-ωPBE, which has no exact exchange at short range and 100% at long range, on PBE."], "in_general": "CAM-B3LYP (Yanai et al., 2004) and LC-ωPBE (Vydrov and Scuseria, 2006) lack a crystal's screening. Spin–orbit coupling and zero-point motion are left out. Allowing for those, in our tests CAM-B3LYP's gaps were 1 to 3 eV too wide in semiconductors and main-group oxides, and LC-ωPBE's 4 to 5, reaching 5 and 7 with partly filled d shells. CAM-B3LYP was within about 1 eV in alkali halides and alkaline-earth fluorides. The DFT code gives the levels and the moments. Our own scripts find the band edges, taking levels between the k-mesh's points from a like hybrid of shorter range."}, "notes": ["The DFT code calculated the crystal as relaxed in r²SCAN, with no atom moved, in LC-ωPBE, which has no exact exchange at short range and 100% at long range, on PBE."], "values": {"band_gap_by_LC-ωPBE_in_eV": 8.42}, "structure": {"cell": {"a": 12.571, "b": 5.702, "c": 17.516, "beta": 99.07}, "sites": [["Ag", "8f", 0.1747, -0.0014, 0.4615], ["Mo", "4e", 0, 0.9264, 0.25], ["I", "8f", 0.0435, 0.4134, 0.5886], ["I", "8f", 0.2125, 0.5048, 0.8265], ["O", "8f", 0.0128, 0.151, 0.8592], ["O", "8f", 0.0493, 0.3062, 0.9976], ["O", "8f", 0.1093, 0.1107, 0.2552], ["O", "8f", 0.1146, 0.3707, 0.7491], ["O", "8f", 0.1224, 0.3899, 0.3907], ["O", "8f", 0.1619, 0.2553, 0.5681], ["O", "8f", 0.2362, 0.2547, 0.1213]], "relaxed_in": "r²SCAN", "starting_structure": "a measured one from the Crystallography Open Database"}, "notes_on_the_results": {"notes": ["Band gap (LC-ωPBE): 8.42 eV, indirect, from the zone-boundary point k = (1, 0, 0) to a point near k = (0.07, 0.46, −0.01). The least direct gap is 8.59 eV, at a point near k = (0.07, 0.46, −0.01). r²SCAN's own gap is 2.12 eV, and its least direct gap is 2.23 eV. Here k is in the reciprocal axes of the conventional cell."]}, "run_times": {"this_calculation": ["LC-ωPBE single point (42 atoms, 15 k-points): 4.3 min on 16 vCPUs (AMD EPYC).", "The DFT code, double-range-separated hybrid single point with band energies (42 atoms, 15 k-points, bands at 8 k-points): 3.5 min on 32 vCPUs (AMD EPYC).", "Together these used 3.0 vCPU-hours."]}}